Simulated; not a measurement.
{"formula": "PaIBr6", "space_group": "C2/m", "property": "Bader charges", "method": {"name": "r²SCAN+rVV10, with Bader's analysis of the density", "program": "our DFT code", "known_error": "In our tests on over 100 crystals, our DFT code's and VASP's mean charges of an element differed by 0.01 e in the median, and by about 0.3 e at most, in perchlorates, where our DFT code's match a calculation with all the electrons."}, "notes": ["Sites are numbered by element in the order of the structure's list, and are given only where an element's atoms differ by 0.05 e or more.", "A Bader charge is not an oxidation state: in a salt it's usually smaller, and in an alloy it also counts how the atoms share the space.", "Our own script averages the atoms' charges, and gives any maximum of the density on a bond between two like atoms of a non-metal or metalloid to those atoms.", "The values leave out spin–orbit coupling.", "The remaining notes are on the crystal's structure and ground state.", "Few compounds of Pa have been made, so a missing competing phase is likelier than usual.", "Where empty 5f levels set the gap, that in r²SCAN+rVV10 can be far narrower than a hybrid functional's, and we haven't tested it against measurement.", "With spin–orbit coupling a gap in r²SCAN+rVV10 is usually too narrow, so it needn't be nearer the real one than the gap without."], "values": {"mean_charges_e": {"Pa": 2.41, "I": 0.26, "Br": -0.45}, "charges_of_unlike_sites_e": {"Br1": -0.38, "Br2": -0.48}, "mean_basin_volumes_Å3": {"Pa": 19.1, "I": 46.3, "Br": 38.1}}, "structure": {"cell": {"a": 6.973, "b": 11.358, "c": 8.564, "beta": 110.77}, "sites": [["Pa", "2a", 0, 0, 0], ["I", "2d", 0, 0.5, 0.5], ["Br", "4i", 0.4329, 0, 0.1689], ["Br", "8j", 0.0459, 0.1639, 0.7938]], "relaxed_in": "r²SCAN+rVV10", "starting_structure": "a calculated one from the Alexandria database"}, "ground_state": {"method": "r²SCAN+rVV10", "program": "our DFT code", "energy_above_hull_meV_per_atom": 38, "magnetic_order": "none"}, "notes_on_the_results": {"notes": ["The basins leave out 7% of the cell, where the density is under 0.001 electrons per bohr³."]}, "run_times": {"this_property": ["Our DFT code, r²SCAN+rVV10 single point with Bader charges (8 atoms, 135 k-points): 40 s on 4 vCPUs (AMD EPYC)."]}}